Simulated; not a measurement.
{"formula": "K2Ag2TeSe4", "space_group": "C2/m", "property": "orbital make-up of the electronic states", "method": {"name": "r²SCAN+rVV10, with Löwdin's projections of the states", "program": "our DFT code", "known_error": "In our tests on 61 crystals, our DFT code and VASP agreed within 0.05 eV on a centre and 1 point on a share nine times in ten, but another choice of orbitals often changes a share by 10 to 60% of itself, and typically moves a centre by 0.1 eV, or by 0.3 for an early metal's d and 0.7 for a metal's p."}, "notes": ["Our DFT code projects the states on free atoms' orbitals, made orthogonal by Löwdin's method, and our own script averages over energy, so counts and shares are approximate.", "A shell's centre is the mean energy of the middle 80% of its filled states, over all its element's atoms, and its marks are the means around their 10% and 90% points. Its count includes its share of the bonds, so a formally empty shell has one too.", "Energies are from the Fermi level, and states are counted down to −12 eV, or −17 for K 3p, Te 5s, Te 5p and Se 4p. A shell may have gaps between its marks, so its centre is a mean and needn't be a level. Weight in a distant band can pull a mark far out, and the centre too.", "Densities of states are of both spins, and are converged to about 5%, except beside narrow peaks and in dips. Those at the Fermi level are averaged over about 0.1 eV, so beside a steep edge they take in its tail.", "The empty d shell of K isn't projected on, though those of Ca, Sr and Ba are. So the other atoms' figures take in part of that weight, and can read up to about a fifth higher than they would beside one of those three.", "The rest of the states lies in shells that aren't named, such as most elements' outer s, or in no orbital, as between the atoms. Most metals' empty p shells aren't projected on, so their neighbours' counts and shares take in part of that weight.", "These states are calculated without spin–orbit coupling, which would split Se 4p and Te 5p.", "The remaining notes are on the crystal's structure and ground state.", "r²SCAN+rVV10 puts Cu's and Ag's filled d levels too high, so such a compound's gap is typically 0.6 to 1.1 eV too narrow, and can close."], "structure": {"cell": {"a": 15.723, "b": 4.18, "c": 7.746, "beta": 111.7}, "sites": [["K", "4i", 0.1392, 0, 0.573], ["Ag", "4i", 0.3121, 0, 0.02], ["Te", "2a", 0, 0, 0], ["Se", "4i", 0.1918, 0, 0.2041], ["Se", "4i", 0.4895, 0, 0.2443]], "relaxed_in": "r²SCAN+rVV10", "starting_structure": "a calculated one from the Alexandria database"}, "values": {"filled_shells": {"K 3p": {"electrons_per_atom": 6.0, "centre_eV": -14.19, "lower_mark_eV": -14.3, "upper_mark_eV": -14.0}, "Ag 4d": {"electrons_per_atom": 9.8, "centre_eV": -3.86, "lower_mark_eV": -4.9, "upper_mark_eV": -2.0}, "Te 5s": {"electrons_per_atom": 2.0, "centre_eV": -11.9, "lower_mark_eV": -14.8, "upper_mark_eV": -4.2}, "Te 5p": {"electrons_per_atom": 3.1, "centre_eV": null, "lower_mark_eV": null, "upper_mark_eV": -3.0}, "Se 4p": {"electrons_per_atom": 4.8, "centre_eV": -2.62, "lower_mark_eV": -5.2, "upper_mark_eV": -0.8}}, "states_at_the_fermi_level_per_eV_per_atom": 0.099, "mean_states_per_eV_per_atom_in_ranges_from_the_fermi_level": {"−1.5 to 0 eV": 0.59, "−0.3 to 0 eV": 0.18, "0 to 0.3 eV": 0.048, "0 to 1.5 eV": 0.25}, "shares_at_the_fermi_level_percent": {"Se 4p": 70, "Ag 4d": 16, "Te 5p": 9, "the rest": 5}, "states_at_the_fermi_level_per_eV_per_atom_of_its_element": {"Ag 4d": 0.069, "Te 5s": 0.0, "Te 5p": 0.082, "Se 4p": 0.16}}, "ground_state": {"method": "r²SCAN+rVV10", "program": "our DFT code", "energy_above_hull_meV_per_atom": 43, "magnetic_order": "none"}, "notes_on_the_results": {"notes": ["Part of Te 5p lies far down, among the s bands, which pull its lower mark down to −9.9 eV, and can pull its centre too, which comes out at −5.04 eV, so neither is given as a value.", "Within 1.5 eV of the Fermi level the density of states, per eV and atom and averaged over about 0.1 eV, is highest (1.00) at −1.15 eV. It stays above half of that from −2.48 to −0.63 eV, which reaches beyond those 1.5 eV. Within 1.5 eV of the Fermi level it is lowest (0.048) at +0.15 eV.", "The remaining notes are on the crystal's structure and ground state.", "Spin–orbit coupling takes the ground state's density of states at the Fermi level from 0.10 to 0.12 per eV per atom."]}, "run_times": {"this_property": ["Our DFT code, r²SCAN+rVV10 single point with density of states (9 atoms, 405 k-points, 2,304-point k-mesh for the density of states): 55 s on 16 vCPUs (Intel Xeon)."]}}